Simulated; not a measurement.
{"formula": "AuGa2Se4", "space_group": "P-42m", "property": "optical response and colour of a metal", "method": {"name": "r²SCAN+rVV10", "program": "dft", "known_error": "In our tests on 21 metals, its reflectance near 633 nm missed the measured one by 4 percentage points in the median, but by 19 to 28 in copper, TiN and AuAl₂, and in an earlier test by 38 in VN."}, "notes": ["The spectrum is that of independent particles, without local fields or spin–orbit coupling. The free electrons' damping isn't calculated, but taken as 0.1 eV. The transitions between bands are smeared by 0.1 eV, and their lifetimes, which would smooth peaks and dips, are left out.", "A reflectance is a flat surface's at normal incidence, and the colour is that of its mirror reflection in daylight. They and ε are means over polarisations. The film is free-standing and has that mean ε, and the sunlight is AM1.5G. The sphere is far smaller than the wavelength, and a value for a range is a mean over photon energy.", "The lowest plasmon is taken as the first energy at which ε₁ rises through zero with an ε₂ under 2, or under 5 if that zero is sharp. The strongest peak of energy loss can lie far higher. Over 8 eV ε₁ often grazes zero, so the plasmon can be many eV wide, and another zero could have counted. Its energy hasn't been tested against measurement."], "structure": {"cell": {"a": 5.304, "c": 6.096}, "sites": [["Au", "1a", 0, 0, 0], ["Ga", "2f", 0.5, 0, 0.5], ["Se", "4n", 0.2735, 0.2735, 0.252]], "relaxed_in": "r²SCAN+rVV10", "starting_structure": "a calculated one from the Alexandria database"}, "values": {"unscreened_plasma_energy_of_free_electrons_eV": 2.66, "least_unscreened_plasma_energy_over_polarisations_eV": 1.22, "polarisation_of_plasmon_and_onset": "across c", "lowest_plasmon_eV": 16.26, "interband_onset_eV": null, "reflectance_percent": {"450 nm": 24, "550 nm": 20, "633 nm": 18, "650 nm": 18}, "permittivity_at_633_nm": {"ε1": 5.5, "ε2": 2.8}, "interband_ε2": {"0.5 eV": 7.2, "0.75 eV": 3.4, "1 eV": 2.2, "1.25 eV": 2.4, "1.5 eV": 1.6, "2 eV": 2.5, "3 eV": 3.4, "5 eV": 8.2}, "colour_CIELAB": {"L*": 52, "a*": 0, "b*": -7, "C*": 7}, "sunlight_absorbed_by_an_opaque_piece_percent": 72, "daylight_through_a_10_nm_film_percent": 73, "width_of_hyperbolic_range_eV": 0.43, "absorption_of_a_small_sphere_in_water_um2_per_um3": {"400 to 700 nm": 6.0, "700 to 1350 nm": 13}, "mean_interband_ε2_from_800_to_2500_nm": 3.0}, "ground_state": {"method": "r²SCAN+rVV10", "program": "dft", "energy_above_hull_meV_per_atom": 96, "magnetic_order": "none"}, "notes_on_the_results": {"notes": ["The free electrons' plasma energy is 2.66 eV (3.1 across c and 1.2 along c). The plasmon is given for light polarised across c, where the crystal conducts best. That polarisation's ε₁ first rises through zero at 1.40 eV, but with an ε₂ of 3.2 that is too damped to count as a plasmon. With such a loss a zero counts only if its width is under a fifth of its energy, and this one's width is 1.17 eV. The lowest zero that is sharp, or has little loss, is the plasmon at 16.26 eV.", "Up to 8 eV, the mean ε₂ of the transitions between bands has a local peak of 9.7 at 5.4 eV. For light polarised across c, the ε₂ of the transitions between bands is already over 1 at 0.3 eV, the lowest energy that is looked at, so no onset is given. A clear window, in which it stays under 1 just above the plasmon, is looked for only where the plasmon lies under 5 eV.", "At 633 nm, by axis, ε is 3.7 + 1.8i across c and 9.1 + 4.8i along c. Depending on the polarisation, it reflects 13% across c and 29% along c, a contrast of 16 points.", "Between 0.5 and 5 eV, a small sphere of it in water absorbs with its most prominent peak at 1.08 eV, where its cross-section for each volume is 20 μm² per μm³ and ε is −2.9 + 3.9i for the polarisation that absorbs most. By 5 eV that cross-section has risen further, to 33. The sphere's plasmon needs ε₁ near −3.5 and a small ε₂.", "From 0.60 eV to 1.03 eV the crystal is hyperbolic: ε₁ is negative for one polarisation and positive for another, and in both larger in size than ε₂. The loss matters least at 0.68 eV, where ε is −18 + 8.6i across c and 3.9 + 1.9i along c. Its lower end is set by the positive ε₁, and just beyond it ε is 2.5 + 2.6i along c. Its upper end is set by the negative ε₁, and just beyond it ε is −3.8 + 3.9i across c."]}, "run_times": {"this_property": ["r²SCAN+rVV10 single point with independent-particle optics (7 atoms, 320 k-points, 80-point k-mesh for the optics, 103 bands, k·p interpolation between the k-points): 52 s on 4 vCPUs (AMD EPYC)."]}}